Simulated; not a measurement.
{"formula": "Li2MgUS4", "space_group": "P2/m", "property": "orbital make-up of the electronic states", "method": {"name": "r²SCAN, with Löwdin's projections of the states", "program": "our DFT code", "known_error": "In our tests on 61 crystals, our DFT code and VASP agreed within 0.05 eV on a centre and 1 point on a share nine times in ten, but another choice of orbitals often changes a share by 10 to 60% of itself, and typically moves a centre by 0.1 eV, or by 0.3 for an early metal's d and 0.7 for a metal's p."}, "notes": ["Our DFT code projects the states on free atoms' orbitals, made orthogonal by Löwdin's method, and our own script averages over energy, so counts and shares are approximate.", "A shell's centre is the mean energy of the middle 80% of its filled states, over all its element's atoms, and its marks are the means around their 10% and 90% points. Its count includes its share of the bonds, so a formally empty shell has one too.", "Energies are from the valence-band top, and states are counted down to −12 eV, or −17 for U 6d and S 3p. A shell may have gaps between its marks, so its centre is a mean and needn't be a level. Weight in a distant band can pull a mark far out, and the centre too.", "In reality the 5f states of U are much changed by spin–orbit coupling and by correlation, which are left out, so their figures are only a rough guide.", "The shares of the highest filled and the lowest empty state are means over any states that are degenerate with them. Those within 0.3 eV can differ, since a flatter band nearby can outweigh that state.", "The rest of the states lies in shells that aren't named, such as most elements' outer s, or in no orbital, as between the atoms. Most metals' empty p shells aren't projected on, so their neighbours' counts and shares take in part of that weight.", "The d shell of U is wide enough to take in part of the neighbours' states, so its weight in the filled states can be too high.", "The remaining notes are on the crystal's structure and ground state.", "A partly filled 5f shell has several states in r²SCAN, and a calculation can end in one that is up to 0.1 eV per atom above the lowest, with another gap and another ranking of the magnetic orders.", "The ground state's moments on uranium are the spins alone, without the orbital moments that spin–orbit coupling brings. The real moments on uranium, and their order, may be quite different, or they may vanish.", "r²SCAN puts the filled 5f levels of uranium too high and the empty ones too low, so the real gap may be much wider than r²SCAN's.", "r²SCAN can choose the wrong magnetic order, or give one to a crystal that really has none."], "caution": "The crystal's structure or ground state is in some doubt; see the notes after the results.", "structure": {"cell": {"a": 6.503, "b": 3.884, "c": 6.504, "beta": 108.99}, "sites": [["Li", "1a", 0, 0, 0], ["Li", "1e", 0.5, 0.5, 0], ["Mg", "1f", 0, 0.5, 0.5], ["U", "1g", 0.5, 0, 0.5], ["S", "2m", 0.2406, 0, 0.7396], ["S", "2n", 0.2451, 0.5, 0.2481]], "relaxed_in": "r²SCAN", "starting_structure": "a calculated one from the Alexandria database"}, "values": {"filled_shells": {"U 6d": {"electrons_per_atom": 2.4, "centre_eV": null, "lower_mark_eV": null, "upper_mark_eV": -2.7}, "U 5f": {"electrons_per_atom": 2.9, "centre_eV": -1.18, "lower_mark_eV": -3.2, "upper_mark_eV": -0.3}, "S 3p": {"electrons_per_atom": 4.9, "centre_eV": -3.3, "lower_mark_eV": -4.8, "upper_mark_eV": -2.1}}, "shares_within_0.3_eV_of_the_valence_band_top_percent": {"U 5f": 83, "S 3p": 11, "U 6d": 4, "the rest": 2}, "shares_within_0.3_eV_of_the_conduction_band_bottom_percent": {"U 5f": 80, "S 3p": 13, "U 6d": 1, "the rest": 5}, "shares_of_the_highest_filled_state_percent": {"U 5f": 86, "S 3p": 13, "the rest": 1}, "shares_of_the_lowest_empty_state_percent": {"U 5f": 86, "S 3p": 8, "the rest": 6}, "other_spins_edge_below_the_valence_band_top_eV": 1.76, "other_spins_edge_above_the_conduction_band_bottom_eV": 0.88, "top_and_bottom_have_opposite_spins": false}, "ground_state": {"method": "r²SCAN", "program": "our DFT code", "energy_above_hull_meV_per_atom": 15, "magnetic_order": "ferromagnetic", "kind_of_order_is_decided_in_this_method": false}, "notes_on_the_results": {"notes": ["Part of U 6d lies far down, among the s bands, which pull its lower mark down to −13.2 eV, and can pull its centre too, which comes out at −5.57 eV, so neither is given as a value.", "The remaining notes are on the crystal's structure and ground state.", "The magnetic order is undecided, since the lowest states are too close to rank with confidence.", "The gap depends on the order: in r²SCAN and on the same k-points, another state, with opposed spins and no net moment, has a gap that is 0.15 eV wider.", "The magnetic order is in doubt, since the runs that ranked the orders may have filled the orbitals differently."]}, "run_times": {"this_property": ["Our DFT code, r²SCAN single point with density of states, 2 runs (8 atoms, 1,134-point k-mesh for the density of states, spin-polarised): 59 s (200 k-points) and 2.3 min (539 k-points) on 16 vCPUs."]}}